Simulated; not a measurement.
{"material": "amorphous Ge₁₃Se₅₃S₂₆Te₈", "nominal_atomic_percent": {"Ge": 13.0, "S": 26.0, "Se": 53.0, "Te": 8.0}, "how_its_cells_were_made": "A learned potential (a NEP) cooled 6 melts of about 100 atoms (starting temperature 1200 K) at 0.7 K/ps, under 0.3 GPa, and another, PET-MAD, annealed them. VASP, in r²SCAN+rVV10 without spin, then relaxed each glass's atoms and volume at 0 K. The melts were cooled under a load, which was chosen to bring six trial glasses near their measured densities. So fast a quench leaves more disorder than a real glass has, and the composition may really crystallise or unmix.", "cell": "Number 4 of 6. One cell's values scatter about the glass's.", "atoms_in_the_cell": {"Ge": 13, "S": 26, "Se": 53, "Te": 8}, "structure": {"method": "A learned potential's quench, last relaxed in r²SCAN+rVV10 by our DFT code.", "cubic_cell_side_angstrom": 14.503, "positions_angstrom": {"Ge": [[8.69, 7.13, 12.02], [14.46, 8.67, 6.27], [12.69, 10.46, 0.61], [10.08, 5.98, 0.58], [12.53, 13.52, 7.54], [13.55, 10.4, 3.93], [10.67, 12.2, 2.81], [14.0, 3.98, 4.87], [1.06, 7.05, 8.69], [11.37, 13.53, 14.1], [7.83, 3.65, 3.8], [12.65, 2.27, 7.45], [12.56, 5.2, 2.15]], "S": [[8.38, 4.49, 0.58], [0.2, 5.08, 9.31], [9.29, 10.17, 5.08], [0.93, 1.76, 1.13], [3.49, 14.41, 4.26], [13.09, 5.53, 6.23], [9.32, 7.81, 14.08], [6.28, 13.45, 1.41], [12.02, 0.91, 13.04], [1.64, 13.73, 3.66], [12.44, 3.34, 3.39], [8.45, 13.02, 8.47], [3.39, 9.64, 9.36], [8.14, 2.54, 7.05], [0.07, 2.37, 6.27], [14.39, 9.87, 1.95], [4.58, 4.65, 10.93], [7.09, 1.26, 11.14], [13.31, 12.54, 0.11], [12.59, 12.41, 3.98], [8.63, 5.23, 5.16], [10.7, 10.29, 1.65], [0.64, 0.53, 14.03], [5.83, 4.2, 2.95], [10.82, 6.57, 2.59], [0.84, 10.47, 5.27]], "Se": [[11.58, 11.39, 7.1], [4.28, 12.7, 1.74], [6.51, 0.08, 12.91], [6.62, 4.86, 10.09], [0.83, 12.08, 10.47], [6.64, 12.31, 12.23], [3.86, 7.83, 13.47], [0.51, 9.57, 12.68], [8.8, 12.16, 4.27], [1.75, 8.17, 14.27], [10.59, 7.65, 10.66], [7.38, 1.68, 5.11], [4.66, 9.57, 5.95], [3.06, 11.21, 10.86], [6.88, 8.47, 11.37], [1.34, 4.54, 3.51], [2.66, 3.04, 8.37], [3.91, 1.66, 1.52], [0.36, 13.78, 7.11], [6.09, 6.18, 1.97], [11.43, 4.26, 6.93], [10.22, 2.11, 12.68], [7.33, 4.57, 6.85], [0.24, 0.82, 3.04], [0.13, 6.32, 2.57], [9.28, 3.07, 2.0], [11.28, 0.67, 6.39], [12.02, 4.8, 14.36], [8.05, 4.8, 11.96], [2.91, 7.6, 10.1], [6.17, 1.24, 1.86], [10.3, 11.96, 12.63], [2.6, 14.29, 13.27], [4.19, 2.45, 6.72], [2.46, 4.73, 14.02], [8.27, 11.43, 13.65], [4.03, 7.11, 2.77], [5.26, 9.46, 14.48], [3.88, 0.11, 6.43], [3.19, 12.23, 14.16], [0.59, 3.73, 12.82], [5.5, 11.75, 6.25], [8.11, 8.76, 3.84], [12.14, 14.03, 9.84], [1.65, 7.02, 6.37], [0.72, 11.71, 8.17], [13.9, 8.74, 8.59], [3.73, 2.67, 10.44], [12.86, 8.92, 13.29], [9.23, 1.02, 10.76], [12.49, 8.54, 4.96], [10.16, 14.13, 1.54], [13.3, 1.63, 9.65]], "Te": [[6.22, 12.18, 8.68], [4.34, 3.1, 13.87], [13.89, 5.5, 11.55], [4.49, 9.58, 2.44], [9.38, 6.66, 8.66], [10.15, 11.41, 9.17], [6.56, 7.88, 5.66], [7.2, 8.39, 8.71]]}}, "density": {"method": "The volume that VASP's r²SCAN+rVV10 gave after the learned potential's quench.", "known_error": "It was about 4% under the measured density in 32 chalcogenide glasses and films.", "g_per_cm3": 3.8}, "thermal_conductivity": {"method": "Calculated by the harmonic theory of Allen and Feldman, in r²SCAN+rVV10 without spin, by our plane-wave PAW DFT code. That relaxed the cell's atoms again at its volume, to 0.003 eV/Å, and found its force constants by perturbation theory, at 300 eV and Γ. They were interpolated to 4×4×4 wavevectors, with the long-ranged forces of the Born charges. A mode's diffusivity sums its couplings to the others by the heat flux, and we gave that sum's delta function a Gaussian's standard deviation of 0.41 meV, which is four spacings of the lower half of the modes. The modes have Bose–Einstein statistics, and the structure is frozen at every temperature. Anharmonicity, the long free paths of sound waves, any electrons' heat and a film's interfaces are left out.", "known_error": "It usually reads low, and it failed its check on changes. For about 35 chalcogenide glasses and films at room temperature, it gave a median of about 0.75 of the measured value, and 0.6 to 1.15 for eight in ten. Most bulk selenides read about 0.7, as did Ge₂Sb₂Te₅, the best-measured film, while one laboratory's films and two Te-rich glasses mostly read high. It followed the changes among bulk Ge–Ga–Se glasses, but among like tellurides it did worse than assuming none. Other temperatures are unchecked, and many such glasses soften or crystallise below 600 K.", "at_300_k_w_per_m_k": 0.116, "along_x_y_and_z_at_300_k_w_per_m_k": [0.0884, 0.118, 0.142], "by_temperature_w_per_m_k": {"100 K": 0.108, "150 K": 0.112, "200 K": 0.114, "250 K": 0.115, "300 K": 0.116, "400 K": 0.117, "500 K": 0.117, "600 K": 0.117}}, "dielectric_response": {"method": "Perturbation theory in r²SCAN+rVV10 by our DFT code, on one shifted k-point, with the ions' part from the harmonic modes at Γ. One soft mode can dominate that part in a cell.", "known_error": "These weren't checked against measurements, and defect levels in a quenched cell's gap can inflate them. In 99 chalcogenide cells the electronic constant was a median 6% above that of a method in VASP, and the static one 9%.", "electronic_dielectric_constant": 6.44, "static_dielectric_constant": 8.24, "mean_born_charges_e": {"Ge": 2.44, "S": -0.86, "Se": -0.3, "Te": 0.79}}, "run_times": ["r²SCAN+rVV10 relaxation, perturbation theory with a field and Allen–Feldman sums in our DFT code (100 atoms): 1,027 s on 16 vCPUs (AMD EPYC)."]}